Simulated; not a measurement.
{"film": "amorphous Ga–Zn oxide (Ga:Zn = 1:1)", "defect": "a proton", "series": "Protons in whole cells of amorphous In–Ga–Zn oxides, from film to film", "method": "Plane-wave PAW DFT in our DFT code, at the one k-point (¼, ¼, ¼) and at the film's own fixed lattice. r²SCAN found the structures, with the middle of a smooth cutoff at 330 eV in the searches and then at 540 eV. HSE06, DD-PBE0 and HISS are single points at those structures, at 510 eV. DD-PBE0 has 1/ε∞ = 0.306 of exact exchange, by the film's calculated ε∞, and HISS is a double range-separated hybrid. An even number of electrons was relaxed without spin, and then tested for a lower magnetic state in r²SCAN, but not in the hybrids. \"HSE06, relaxed\" has each structure converged again in HSE06. The search alone was at the k-point (½, ½, ½). A site is named by the metals about its O in the perfect film. The proton was relaxed from three starts on every O, and from more on the lower ones, with no anneal of the film. The hydride was relaxed in holes throughout the cell, and again about the lowest. A minimum or a hop wasn't kept if its atoms that move over 0.5 Å are 20 or more, and form a chain across the cell, and so join their own images. A glass can relax for good when it's disturbed. So at low or limiting minima the defect was undone and the film relaxed, and any gain of over 0.05 eV was added back there, and at each minimum that is nearer to that film than to the first. That test can miss a gain, so a low site may still owe some of its depth to one. It can also find a gain that a form hadn't taken, which puts that form too high. H⁻ was also searched at a few single sites of the same cell, at (¼, ¼, ¼) and with its hops. The lowest of those forms count too where, after tests for a chain and for a gain, they lie clearly under the others in r²SCAN or in a hybrid's single point. At −1, H was also searched throughout the cell as a hydroxyl beside two electrons that metals trap, mostly by drawing two metals together as the O between them made way. That search was at (¼, ¼, ¼), and passed over any form whose undoing left the glass itself lower. Each such form has its own correction for images. It had no hops, so how fast it arises is unknown. Hops between those minima were then tried in rounds, the likeliest to carry the flow first, by nudged elastic bands or from guessed saddles, and each saddle was converged and relaxed down both sides. It gets the lesser of their gains, and lies no lower than either. A converged elastic band also joins its own ends, at its top, and a low one that failed to was run longer, with twice the images. A band can step over a narrow saddle or a gain, or pass through a minimum or a hop that spans the cell, and so may join its ends too low. The search paired only minima whose O lie within 3.5 Å in the perfect film, and tried at most two hops between two O. But the film can shift two O together, so a last stage also allowed pairs whose O lie further apart, and any hop that was guessed to be low. It tried those that were likely to lower the way across, in up to six rounds. The long-range barrier is the top of the lowest way that was found from a site to its own periodic image, over the cell's lowest site, without the zero-point energy. The diffusivity D is that of one defect in equilibrium on the whole periodic network, as the mean of three axes. The search aims at the lowest way in any direction, so D is often that of one channel, which repeats from cell to cell. Rates are from harmonic transition-state theory with quantum modes and no thermal expansion, times Skodje and Truhlar's tunnelling factor for a parabolic barrier. A prefactor is one saddle's rate divided by exp(−barrier/kT), so it includes the zero-point energy, which the barrier leaves out. Every method's rate has r²SCAN's prefactor, in which any other mode within 15 cm⁻¹ of zero counts as 15. The modes are the whole cell's, at the search's settings. A site's share of the time includes its vibrations' free energy, and a rate from the lowest site counts only for that site's share. Only the sites and saddles that matter most were converged at 540 eV, and have their own hybrids and modes. The rest keep the search's energies, moved as those moved on average, though a hybrid can reorder them by a few tenths of an eV. A linear fit of ours, of the hybrids' energies to interatomic distances, then picked any further minima of charge +1 that a hybrid might put under the lowest, and up to three of those were converged too. One was passed over if it lay in another relaxed film, or if its own or a neighbour's undoing showed a gain in r²SCAN, or by that fit one of over half its depth in a hybrid. No value is the fit's. It also picked saddles to converge, where their assumed heights made a hybrid's way across seem too low or too high. A step's free energy is never taken as lower than that of either end. Where unconverged minima more than halved D in that way, the weightiest were converged too. A missed hop would make D too low, and a missed deeper site too high. A real film also has rarer and deeper sites than one cell, and other defects that trap, so fewer defects should move more slowly there. A formation energy has the Fermi level at the same method's conduction edge, with the atoms at rest, counts O from ½O₂ and H from ½H₂, and has Kumagai and Oba's correction for a charge's images, as the mean over the cell's converged structures at that charge. The level is the Fermi level at which the lowest forms that were found at the two charges tie, wherever they lie in the cell. It's counted from that edge, so one in the gap is negative. D at the edge is for the Fermi level at the conduction edge, if the proton freely becomes the cell's lowest hydride or, where that was searched, its lowest hydroxyl beside two trapped electrons, which are assumed not to move. It counts H's own three modes in each. A hydride can in fact hop, which may raise it by several decades where the (+1/−1) level is in the gap, while a lower form at −1 would lower it. In, Ga and Zn count as bonded to O within 2.65, 2.35 and 2.5 Å, and to H within 2.45, 2.2 and 2.25. A bond to O is broken or made if it passes that by 0.15 Å on both sides.", "film's_making": "The film is modelled by 8 cubic, periodic and stoichiometric cells of 162 atoms, with no surface and no hydrogen of their own. A learned potential cooled each from a melt, at 10 K/ps from 1,900 to 700 K, at no pressure. r²SCAN relaxed the cells to zero pressure, though a cube keeps a shear stress of about 1 GPa, and aged them: it put a vacancy (neutral, and +2) or a proton at each O, or a hydride beside each metal atom, relaxed, undid that and relaxed again, and kept any form that was over 0.04 eV lower with no O–O or metal–metal bond. A wider search can still find lower ones. A sputtered or ALD film isn't made so, and its structure may differ.", "known_errors": "In six cells of different compositions, r²SCAN's search went on with more starts at every O and about 70% more hops, but within its limits on which minima it pairs. That moved the barrier by at most 0.04 eV (3%), and D at 300 °C by at most 0.4 of a decade. An anneal by a learned potential, of 32 ps at up to 900 K, then led to a deeper site in two, by 0.12 and 0.18 eV (9 and 15% of the barrier, and about a decade in D), or in all six, by up to 0.5, if changes that span the cell count. In 14 cells the lowest site and the two weightiest saddles were converged again in a cell eight times as large, in r²SCAN at the lower cutoff and with no new search. The heights of 27 saddles moved by 0.12 eV (root mean square; 9% of the mean barrier), and by up to 0.3, while 1 didn't converge. None of those cells was of lowered density. Some of a site's depth in a hybrid may be a gain of the film's that r²SCAN lacks. The remaining tests were of single hops in such films. At the full cutoff and with opposite finite differences, 12 hops' r²SCAN prefactors moved by 0.08 of a decade (root mean square; 20%), but the harmonic approximation itself wasn't tested. At the same structures, 31 r²SCAN barriers differed in VASP by 0.05 eV (root mean square; 6%). Against the RPA at the same structures, 36 barriers of defects with H were on average 12% lower in r²SCAN, and 7 to 8% in HSE06 and DD-PBE0, while HISS's scattered by 12%. For 24 of bare vacancies, the root mean square difference was 5% in HSE06 and DD-PBE0, 10% in r²SCAN and 14% in HISS.", "lab_check": "For H⁺ in crystalline In₂O₃, HSE06's diffusivity at 450 °C was 6 times the measured one, within our bar of 30 times, but its activation energy was 44% (0.21 eV) too high, which misses our bar of 25%. In amorphous InGaZnO₄, HSE06's diffusivity (a geometric mean of eight cells) was off from four measured ones by a factor of 12 (from the logarithms' root mean square), within the bar of 30, being about 12 times too low at 100 °C and 19 times too high at 400. Its activation energy was 54% (0.44 eV) over the slope through those four, which misses the bar of 25%, and the other methods' were 46 to 68% over. The search was widened after the first comparison, in which HSE06 had a factor of 14 and 61%. The four are from one study, by way of a later paper's figure, of films rich in H whose ratio we took to be 1:1:1, and don't lie on one line: deuterium's slope up to 200 °C is 0.89 eV, and H's from 300 °C is 1.29. In crystalline ZnO, where we set no bar as measured slopes disagree, HSE06's diffusivity at 300 °C was about 85 times two measured ones, which traps may lower. Models of films' anneals and transistors' drift that were built on like calculations have missed their tests against measurements.", "cell": {"name": "cell 4", "atoms": "Ga36 Zn36 O90", "side_Å": 12.64, "film's_density_g/cm³": 5.17, "defects_per_cm³": "5e+20"}, "search": "408 relaxations and 378 tried hops (18 of them in the last stage) gave 334 minima and 297 saddles that were kept. Of those, 7 sites and 17 tops were converged at 540 eV and kept, which in r²SCAN at 300 °C have 95% of the defect's time and 84% of the resistance. The main ones are given.", "lowest_sites": [{"site": "O 157 (Ga2Zn2)", "hydrogen": [{"nearest_O_Å": 0.978, "next_O_Å": 1.93, "between_those_O_Å": 2.85, "nearest_O's_metals": "Ga at 1.88 Å (5 O), Zn at 2.09 Å (4 O)", "Bader_charge_e": 0.61}], "film's_change": {"furthest_move": "O by 1.01 Å", "move_over_0.5_Å": "4 O and 1 Zn", "bonds_broken": "3 Ga–O and 4 Zn–O", "bonds_made": "2 Zn–O"}, "over_the_lowest_eV": {"r²SCAN": 0.0, "HSE06": 0.0, "DD-PBE0": 0.0, "HISS": 0.0, "HSE06, relaxed": 0.0}, "share_of_the_defect's_time_in_r²SCAN": {"100 °C": "83%", "400 °C": "47%"}}, {"site": "O 127 (Zn4)", "hydrogen": [{"nearest_O_Å": 0.992, "next_O_Å": 1.59, "between_those_O_Å": 2.56, "nearest_O's_metals": "Zn at 1.97 Å (4 O), Zn at 1.97 Å (4 O), Zn at 2.09 Å (4 O)", "Bader_charge_e": 0.62}], "film's_change": {"furthest_move": "Zn by 0.71 Å", "move_over_0.5_Å": "2 Zn", "bonds_broken": "1 Ga–O and 2 Zn–O", "bonds_made": "1 Zn–O"}, "over_the_lowest_eV": {"r²SCAN": 0.13, "HSE06": 0.16, "DD-PBE0": 0.23, "HISS": 0.45, "HSE06, relaxed": 0.16}, "share_of_the_defect's_time_in_r²SCAN": {"100 °C": "13%", "400 °C": "23%"}}], "lowest_way_across_in_r²SCAN": {"steps": 24, "sites": "O 132 (Ga2Zn2), O 85 (GaZn2), O 117 (Ga2Zn2), O 102 (Ga2Zn2), O 96 (Ga2Zn), O 120 (Ga2Zn), O 114 (Ga2Zn), O 88 (Ga2Zn), O 83 (Ga3), O 154 (GaZn2), O 85 (GaZn2), O 132 (Ga2Zn2)"}, "limiting_steps": [{"step": "the proton moves to another O", "top": "a saddle", "sites": ["GaZn2", "Ga2Zn2"], "H_moves_Å": 1.68, "film's_change": {"furthest_move": "O by 0.69 Å", "move_over_0.5_Å": "2 O", "bonds_broken": "1 Zn–O", "bonds_made": "1 Ga–O"}, "hydrogen": [{"nearest_O_Å": 1.14, "next_O_Å": 1.34, "between_those_O_Å": 2.47, "nearest_O's_metals": "Ga at 1.92 Å (4 O), Ga at 2.01 Å (5 O), Zn at 2.02 Å (4 O)", "Bader_charge_e": 0.62}], "atoms_within_3.5_Å_of_the_moving_H_xyz": "H 0.00 0.00 0.00; O -1.04 -0.46 0.05; O 1.24 0.48 0.21; Zn 0.36 2.18 0.49; Ga 1.78 -0.84 1.37; Ga -0.66 -2.42 -0.20; Ga -1.92 0.16 1.64; O 0.78 -2.38 1.06; O -0.94 1.71 1.98; O -0.82 2.52 -1.00; Zn -2.53 -0.37 -1.30; O 1.05 0.70 -2.79; O 0.32 -2.52 -1.86; Zn 0.00 -0.95 -3.04; Zn -0.58 1.75 -2.78; O -1.68 0.06 -2.95; O 1.26 -0.34 3.13; O -1.79 -1.36 2.60", "imaginary_wavenumber_cm⁻¹": 481, "over_the_lowest_site_eV": {"r²SCAN": 1.11, "HSE06": 1.18, "DD-PBE0": 1.26, "HISS": 1.51, "HSE06, relaxed": 1.18}, "prefactor_from_r²SCAN's_lowest_site_THz": {"100 °C": 580.0, "200 °C": 210.0, "300 °C": 110.0, "400 °C": 76.0}, "share_of_the_network's_resistance_in_r²SCAN": {"100 °C": "38%", "400 °C": "23%"}, "sets_the_barrier_in": ["r²SCAN", "DD-PBE0"]}, {"step": "the proton turns on its O", "top": "a saddle", "sites": ["Ga2Zn2"], "H_moves_Å": 1.83, "film's_change": {"furthest_move": "Zn by 1.22 Å", "move_over_0.5_Å": "1 Zn and 1 O", "bonds_broken": "2 Zn–O", "bonds_made": "1 Ga–O and 1 Zn–O"}, "hydrogen": [{"nearest_O_Å": 0.966, "next_O_Å": 2.44, "between_those_O_Å": 3.1, "nearest_O's_metals": "Ga at 1.93 Å (4 O), Zn at 1.99 Å (4 O)", "Bader_charge_e": 0.59}], "atoms_within_3.5_Å_of_the_moving_H_xyz": "H 0.00 0.00 0.00; O -0.92 0.30 -0.03; Ga -1.63 0.32 1.77; O 1.94 1.43 0.37; Zn -1.16 1.73 -1.39; O -0.95 -2.23 -0.97; Zn 2.70 -0.23 -0.04; O 1.97 -1.22 -1.53; O -0.09 0.28 2.80; Ga -2.56 -1.18 -1.08; Zn 0.39 -1.93 -2.38; Ga 1.58 2.89 -0.68; O -0.16 3.35 -0.77; O -2.54 -1.27 2.00", "imaginary_wavenumber_cm⁻¹": 87, "over_the_lowest_site_eV": {"r²SCAN": 1.11, "HSE06": 1.22, "DD-PBE0": 1.29, "HISS": 1.47}, "prefactor_from_r²SCAN's_lowest_site_THz": {"100 °C": 360.0, "200 °C": 280.0, "300 °C": 250.0, "400 °C": 230.0}, "share_of_the_network's_resistance_in_r²SCAN": {"100 °C": "35%", "400 °C": "5%"}, "sets_the_barrier_in": ["HSE06", "HSE06, relaxed"], "notes": ["Here, a run in relaxed HSE06 failed."]}, {"step": "the proton turns on its O", "top": "a saddle", "sites": ["Ga3"], "H_moves_Å": 1.79, "film's_change": {"furthest_move": "O by 0.44 Å"}, "hydrogen": [{"nearest_O_Å": 0.967, "next_O_Å": 2.13, "between_those_O_Å": 2.95, "nearest_O's_metals": "Ga at 1.88 Å (4 O), Ga at 1.89 Å (4 O)", "Bader_charge_e": 0.6}], "atoms_within_3.5_Å_of_the_moving_H_xyz": "H 0.00 0.00 0.00; O 0.45 -0.12 -0.85; O -1.67 0.98 0.88; Ga -0.50 0.70 2.18; Ga -0.89 -0.46 -2.14; O 0.38 -0.90 2.24; Ga 2.03 0.88 -1.07; O -2.37 -0.96 -1.28; Zn -2.82 -0.68 0.61; O 2.79 1.23 0.51; O 1.13 1.52 2.66; O -1.04 1.13 -3.04; Zn -0.63 -2.53 2.22", "imaginary_wavenumber_cm⁻¹": 482, "over_the_lowest_site_eV": {"r²SCAN": 0.92, "HSE06": 0.91, "DD-PBE0": 0.94, "HISS": 1.13, "HSE06, relaxed": 0.92}, "prefactor_from_r²SCAN's_lowest_site_THz": {"100 °C": 6.3, "200 °C": 4.9, "300 °C": 4.3, "400 °C": 4.1}, "share_of_the_network's_resistance_in_r²SCAN": {"100 °C": "6%", "400 °C": "20%"}}, {"step": "the proton moves to another O", "top": "a saddle", "sites": ["GaZn2", "Ga2Zn2"], "H_moves_Å": 1.62, "film's_change": {"furthest_move": "O by 0.33 Å"}, "hydrogen": [{"nearest_O_Å": 1.233, "next_O_Å": 1.25, "between_those_O_Å": 2.42, "nearest_O's_metals": "Ga at 1.92 Å (5 O), Zn at 1.98 Å (4 O), Zn at 2.03 Å (5 O)", "Bader_charge_e": 0.6}], "atoms_within_3.5_Å_of_the_moving_H_xyz": "H 0.00 0.00 0.00; O -0.23 -1.20 0.13; O 0.17 1.05 -0.66; Zn -1.06 -0.50 -1.59; Ga 2.01 0.91 -0.72; Zn 1.53 -2.10 0.27; O 0.93 1.43 2.05; Ga -1.43 -1.62 1.58; O 2.67 -0.59 0.11; O -2.07 0.20 1.79; Zn -0.82 1.98 1.77; Zn -1.47 2.26 -1.16; O -2.59 0.64 -1.25; Ga 1.13 -0.04 3.07; O -0.06 -1.50 2.96; O -0.34 -0.48 -3.38; Zn -3.42 0.17 0.39", "imaginary_wavenumber_cm⁻¹": 1090, "over_the_lowest_site_eV": {"r²SCAN": 1.24, "HSE06": 1.27, "DD-PBE0": 1.31, "HISS": 1.51}, "prefactor_from_r²SCAN's_lowest_site_THz": {"100 °C": 1700.0, "200 °C": 500.0, "300 °C": 250.0, "400 °C": 160.0}, "share_of_the_network's_resistance_in_r²SCAN": {"100 °C": "4%", "400 °C": "11%"}, "sets_the_barrier_in": ["HISS"], "notes": ["Converging it again in HSE06 moved an atom by 0.9 Å, to another structure, so that has no value."]}], "long-range_barrier_eV": {"r²SCAN": 1.11, "HSE06": 1.22, "DD-PBE0": 1.26, "HISS": 1.5, "HSE06, relaxed": 1.23}, "its_range_across_methods": {"eV": 0.39, "percent_of_their_mean": 31}, "that_barrier_plus_the_lowest_site's_formation_energy_eV": {"r²SCAN": 0.5, "HSE06": 0.86, "DD-PBE0": 1.37, "HISS": 1.25, "HSE06, relaxed": 0.87}, "level_(+1/−1)_between_the_lowest_forms,_with_H⁻_alone_at_−1,_from_the_conduction_edge_eV": {"r²SCAN": 0.43, "HSE06": 0.19, "DD-PBE0": -0.33, "HISS": -0.1, "HSE06, relaxed": 0.17}, "that_level_with_the_lower_of_H⁻_and_a_hydroxyl_beside_two_trapped_electrons_eV": {"r²SCAN": 0.3, "HSE06": 0.06, "DD-PBE0": -0.41, "HISS": -0.1, "HSE06, relaxed": 0.05}, "methods_agree_on_that_one's_sign": false, "diffusivity": {"100 °C": {"log10_of_D_in_cm²/s": {"r²SCAN": -15.2, "HSE06": -16.3, "DD-PBE0": -16.9, "HISS": -19.3, "HSE06, relaxed": -16.3}, "range_in_decades": 4.1, "log10_of_D_at_the_edge": {"r²SCAN": -15.2, "HSE06": -16.3, "DD-PBE0": -28.0, "HISS": -23.6, "HSE06, relaxed": -16.3}, "proton's_over_deuteron's_in_r²SCAN": 2.1}, "200 °C": {"log10_of_D_in_cm²/s": {"r²SCAN": -12.4, "HSE06": -13.1, "DD-PBE0": -13.5, "HISS": -15.6, "HSE06, relaxed": -13.1}, "range_in_decades": 3.1, "log10_of_D_at_the_edge": {"r²SCAN": -12.4, "HSE06": -13.1, "DD-PBE0": -22.4, "HISS": -19.0, "HSE06, relaxed": -13.1}, "proton's_over_deuteron's_in_r²SCAN": 2.0}, "300 °C": {"log10_of_D_in_cm²/s": {"r²SCAN": -10.6, "HSE06": -11.0, "DD-PBE0": -11.4, "HISS": -13.1}, "range_in_decades": 2.5, "log10_of_D_at_the_edge": {"r²SCAN": -10.6}, "proton's_over_deuteron's_in_r²SCAN": 1.9}, "400 °C": {"log10_of_D_in_cm²/s": {"r²SCAN": -9.4, "HSE06": -9.7, "DD-PBE0": -10.0, "HISS": -11.4, "HSE06, relaxed": -9.7}, "range_in_decades": 2.0, "log10_of_D_at_the_edge": {"r²SCAN": -9.4, "HSE06": -9.7, "DD-PBE0": -16.1, "HISS": -13.8, "HSE06, relaxed": -9.7}, "proton's_over_deuteron's_in_r²SCAN": 1.8}}, "Arrhenius_fit_of_D": {"activation_energy_eV": {"r²SCAN": 0.97, "HSE06": 1.1, "DD-PBE0": 1.15, "HISS": 1.33, "HSE06, relaxed": 1.1}, "log10_of_D0_in_cm²/s": {"r²SCAN": -2.1, "HSE06": -1.4, "DD-PBE0": -1.3, "HISS": -1.4, "HSE06, relaxed": -1.4}}, "notes": ["The defect was undone at 60 minima of charge +1, and the film gained under 0.05 eV at each.", "At 1 of these sites and saddles the modes failed, or didn't suit a minimum or a saddle, so the others' stand in.", "In relaxed HSE06 the barrier rests on a top that has only its HSE06 single point, moved as the others' were.", "At 2 of the converged sites and tops the run in relaxed HSE06 failed or moved away, so the HSE06 single point stands in, plus the others' mean change on relaxing."], "run_times": ["rough r²SCAN relaxations of a search, in our DFT code, 14 runs (162 atoms): 34 to 161 s each on 8 vCPUs (AMD EPYC, Intel Xeon).", "rough r²SCAN searches for saddles, from guesses or nudged elastic bands, with their descents, in our DFT code, 120 runs (163 atoms): 23 to 112 s each on one H200.", "rough r²SCAN relaxations of a search, in our DFT code, 52 runs (162 atoms): 7 to 19 s each on one H200.", "rough r²SCAN nudged elastic bands with twice the images, and their saddles and descents, in our DFT code, 2 runs (163 atoms): 28 to 67 s each on one H200.", "rough r²SCAN searches for saddles, from guesses or nudged elastic bands, with their descents, in our DFT code, 18 runs (163 atoms): 52 to 552 s each on 8 vCPUs (AMD EPYC, Intel Xeon).", "r²SCAN relaxation and single point, in our DFT code, 7 runs (163 atoms): 11 to 15 s each on one H200.", "single points in HSE06, DD-PBE0, HISS, with the search for lower states, in our DFT code, 18 runs (163 atoms): 34 to 48 s each on one H200.", "HSE06 relaxation and single point, in our DFT code, 7 runs (163 atoms): 18 to 24 s each on one H200.", "the whole cell's rough r²SCAN force constants, by finite differences, in our DFT code, 18 runs (163 atoms): 99 to 131 s each on one H200.", "r²SCAN saddle search and single point, in our DFT code, 11 runs (163 atoms): 12 to 18 s each on one H200.", "HSE06 saddle search and single point, in our DFT code, 11 runs (163 atoms): 21 to 41 s each on one H200.", "the molecule H₂ in each method, in our DFT code (2 atoms): 50 s on one H200.", "r²SCAN saddle search and single point, in our DFT code, 6 runs (163 atoms): 279 to 438 s each on 8 vCPUs (Intel Xeon).", "single points in HSE06, DD-PBE0, HISS, with the search for lower states, in our DFT code, 6 runs (163 atoms): 41 to 68 s each on one H100.", "HSE06 saddle search and single point, in our DFT code, 5 runs (163 atoms): 28 to 66 s each on one H100.", "the whole cell's rough r²SCAN force constants, by finite differences, in our DFT code, 6 runs (163 atoms): 114 to 151 s each on one H100."]}